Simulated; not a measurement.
{"formula": "Ca2Au15Sb2", "space_group": "R-3m", "property": "relaxed structure and formation energy", "method": {"name": "r²SCAN", "program": "dft", "known_error": "On alloys and other crystals with few anions or none in our tests, it missed measured formation enthalpies by 0.05 eV per atom and volumes by 1.5% on average. Its competing phases and elements may have used any of our builds. Put on one zero, their energies agreed within 0.13 meV per atom in nine of ten, but about one magnetic run in fifty ended in another state."}, "notes": ["A learned potential took the relaxation's first steps, and DFT finished it. No distortion of lower symmetry was looked for, except any that an order of spins or orbitals brings, so the crystal may be unstable against one.", "The values with spin–orbit coupling rest on a further run, with no atom moved. All the others leave it out.", "The hull is built from a list of measured and predicted phases of these elements, in the same method. Most of those were relaxed by a learned potential and then loosely by DFT, which in a few left the potential's cell as it was.", "In our tests the cohesive energies of 22 transition metals missed by 0.4 eV per atom on average, and a compound carries its elements' errors in proportion.", "The states at the Fermi level are averaged over about 0.1 eV.", "A label such as Au1 counts that element's sites, in the structure's order.", "The formation energy is relative to fcc Ca, fcc Au and rhombohedral Sb.", "Our list of phases has no other structure of this formula, so none was compared."], "structure": {"cell": {"a": 9.809, "c": 13.915}, "sites": [["Ca", "6c", 0, 0, 0.3592], ["Au", "9d", 0.5, 0, 0.5], ["Au", "18f", 0.345, 0, 0], ["Au", "18h", 0.1617, 0.8383, 0.5051], ["Sb", "6c", 0, 0, 0.105]], "relaxed_in": "r²SCAN", "before_relaxation": {"source": "a calculated one from the Alexandria database", "space_group": "R-3m", "cell": {"a": 9.861, "c": 14.156}, "sites": [["Ca", "6c", 0, 0, 0.3597], ["Au", "9d", 0.5, 0, 0.5], ["Au", "18f", 0.342, 0, 0], ["Au", "18h", 0.1624, 0.8376, 0.5033], ["Sb", "6c", 0, 0, 0.103]]}}, "values": {"formation_energy_eV_per_atom": -0.256, "energy_above_hull_meV_per_atom": 40, "cohesive_energy_eV_per_atom": 3.45, "band_gap_eV": 0.0, "states_at_fermi_level_per_eV_per_atom": 0.29, "unenhanced_sommerfeld_coefficient_mJ_per_K2_per_mol_of_atoms": 0.68, "density_g_per_cm3": 14.09, "volume_Å3_per_atom": 20.34, "magnetic_order": "none", "formation_energy_with_spin_orbit_eV_per_atom": -0.259, "band_gap_with_spin_orbit_eV": 0.0, "states_at_fermi_level_with_spin_orbit_per_eV_per_atom": 0.3, "dimensions_of_bonding": 3, "is_polar": false, "nearest_neighbours_Å": {"Au–Au": 2.75, "Sb–Sb": 2.92, "Ca–Au": 3.23}, "neighbours": {"Ca": "12 Au (6 at 3.23, 3 at 3.33 and 3 at 3.42 Å), 1 Sb at 3.54 Å and 1 Ca at 3.92 Å [6 more Au at 3.90 to 4.01 Å]", "Au1": "8 Au (4 at 2.87 and 4 at 2.88 Å) and 2 Sb at 2.96 Å", "Au2": "9 Au at 2.81 to 3.38 Å and 2 Ca at 3.23 Å", "Au3": "8 Au at 2.75 to 2.88 Å, 1 Sb at 3.02 Å and 2 Ca at 3.33 and 3.42 Å", "Sb": "1 Sb at 2.92 Å, 6 Au (3 at 2.96 and 3 at 3.02 Å) and 1 Ca at 3.54 Å"}, "lowest_mixture_of_other_formulas": [{"formula": "CaAu6", "space_group": "C2/c", "share_of_atoms": 0.737, "formation_energy_eV_per_atom": -0.388, "structure_is_from": "OQMD"}, {"formula": "AuSb2", "space_group": "Pa-3", "share_of_atoms": 0.158, "formation_energy_eV_per_atom": -0.059, "structure_is_from": "the Materials Project"}, {"formula": "Au", "share_of_atoms": 0.105}], "energy_above_that_mixture_meV_per_atom": 40}, "notes_on_the_results": {"notes": ["The relaxed crystal is itself among the listed phases, one from Alexandria.", "No lower state came from starting with parallel spins."]}, "run_times": {"relaxation_and_ground_state": ["The learned potential PET-MAD, first guess at the structure, which DFT may not use (19 atoms): 14 s on 4 vCPUs (Intel Xeon).", "r²SCAN single point, 2 runs (19 atoms): 26 s (108 k-points, light settings) and 31 s (3×3×3 k-mesh, spin-polarised) on 4 vCPUs (Intel Xeon).", "r²SCAN single point, 3 runs (19 atoms): from 11 s (108 k-points, spin-polarised, light settings) to 16 s (256 k-points) on 16 vCPUs (Intel Xeon), summing to 41 s.", "r²SCAN relaxation, 2 runs (19 atoms): 21 s (108 k-points, 5 steps) and 32 s (256 k-points, 4 steps) on 16 vCPUs (Intel Xeon).", "r²SCAN single point with band energies (19 atoms, 112 k-points, bands at 101 k-points): 43 s on 16 vCPUs (Intel Xeon).", "r²SCAN single point with density of states (19 atoms, 54 k-points, 432-point k-mesh for the density of states): 26 s on 16 vCPUs (Intel Xeon).", "r²SCAN+SOC single point with density of states (19 atoms, 54 k-points, 432-point k-mesh for the density of states): 75 s on 16 vCPUs (Intel Xeon).", "Together these used 68 vCPU-minutes."]}}